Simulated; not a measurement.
{"formula": "TiW7", "space_group": "P4/mmm", "property": "relaxed structure and formation energy", "method": {"name": "r²SCAN", "program": "dft", "known_error": "On alloys and other crystals with few anions or none in our tests, it missed measured formation enthalpies by 0.05 eV per atom and volumes by 1.5% on average. Its competing phases and elements may have used one too. Put on one zero, their energies agreed within 0.13 meV per atom in nine of ten, but about one magnetic run in fifty ended in another state."}, "notes": ["A learned potential took the relaxation's first steps, and DFT finished it. No distortion of lower symmetry was looked for, except any that an order of spins or orbitals brings, so the crystal may be unstable against one.", "The values with spin–orbit coupling rest on a further run, with no atom moved. All the others leave it out.", "The hull is built from a list of measured and predicted phases of these elements, in the same method. Most of those were relaxed by a learned potential and then loosely by DFT, which in a few left the potential's cell as it was.", "In our tests the cohesive energies of 22 transition metals missed by 0.4 eV per atom on average, and a compound carries its elements' errors in proportion.", "The states at the Fermi level are averaged over about 0.1 eV.", "A label such as W1 counts that element's sites, in the structure's order.", "The formation energy is relative to ω-Ti (lower in r²SCAN than its usual form) and bcc W.", "Our list of phases has no other structure of this formula, so none was compared."], "values": {"formation_energy_eV_per_atom": -0.065, "energy_above_hull_meV_per_atom": 0, "cohesive_energy_eV_per_atom": 7.62, "band_gap_eV": 0.0, "states_at_fermi_level_per_eV_per_atom": 0.35, "unenhanced_sommerfeld_coefficient_mJ_per_K2_per_mol_of_atoms": 0.83, "density_g_per_cm3": 17.5, "volume_Å3_per_atom": 15.83, "magnetic_order": "none", "formation_energy_with_spin_orbit_eV_per_atom": -0.056, "band_gap_with_spin_orbit_eV": 0.0, "states_at_fermi_level_with_spin_orbit_per_eV_per_atom": 0.33, "dimensions_of_bonding": 3, "is_polar": false, "nearest_neighbours_Å": {"Ti–W": 2.74, "W–W": 2.74}, "neighbours": {"Ti": "14 W (8 at 2.74 and 6 at 3.16 Å)", "W1": "12 W (8 at 2.74 and 4 at 3.16 Å) and 2 Ti at 3.16 Å", "W2": "10 W (8 at 2.74 and 2 at 3.16 Å) and 4 Ti at 3.16 Å", "W3": "14 W (8 at 2.74 and 6 at 3.16 Å)", "W4": "12 W (6 at 2.74 and 6 at 3.15 to 3.17 Å) and 2 Ti at 2.74 Å"}, "lowest_mixture_of_other_formulas": [{"formula": "TiW8", "space_group": "I4/mmm", "share_of_atoms": 0.75, "formation_energy_eV_per_atom": -0.06, "structure_is_from": "OQMD"}, {"formula": "TiW5", "space_group": "Cmmm", "share_of_atoms": 0.25, "formation_energy_eV_per_atom": -0.078, "structure_is_by_analogy": true}], "energy_above_that_mixture_meV_per_atom": 0}, "structure": {"cell": {"a": 4.474, "c": 6.326}, "sites": [["Ti", "1a", 0, 0, 0], ["W", "1b", 0, 0, 0.5], ["W", "1c", 0.5, 0.5, 0], ["W", "1d", 0.5, 0.5, 0.5], ["W", "4i", 0, 0.5, 0.2507]], "relaxed_in": "r²SCAN", "before_relaxation": {"source": "a calculated one from the Open Quantum Materials Database", "space_group": "P4/mmm", "cell": {"a": 4.493, "c": 6.353}, "sites": [["Ti", "1a", 0, 0, 0], ["W", "1b", 0, 0, 0.5], ["W", "1c", 0.5, 0.5, 0], ["W", "1d", 0.5, 0.5, 0.5], ["W", "4i", 0, 0.5, 0.25]]}}, "notes_on_the_results": {"notes": ["The relaxed crystal is itself among the listed phases, one from OQMD.", "No lower state came from starting with parallel or opposed spins."]}, "run_times": {"relaxation_and_ground_state": ["The learned potential PET-MAD, first guess at the structure, which DFT may not use (8 atoms): 12 s on 4 vCPUs (AMD EPYC).", "r²SCAN single point, 10 runs: from 4 s (8 atoms, 72 k-points, spin-polarised) to 47 s (16 atoms, 128 k-points, spin-polarised, light settings) on 4 vCPUs, summing to 2.8 min.", "r²SCAN relaxation, 2 runs (8 atoms): 10 s (294 k-points, 5 steps) and 26 s (720 k-points, 4 steps) on 4 vCPUs (Intel Xeon 6975P-C).", "r²SCAN single point with band energies (8 atoms, 392 k-points, bands at 186 k-points): 16 s on 4 vCPUs (AMD EPYC).", "r²SCAN single point with density of states (8 atoms, 245 k-points, 1,960-point k-mesh for the density of states): 10 s on 4 vCPUs (Intel Xeon 6975P-C).", "r²SCAN+SOC single point with density of states (8 atoms, 245 k-points, 1,960-point k-mesh for the density of states): 48 s on 4 vCPUs (Intel Xeon 6975P-C).", "Together these used 19 vCPU-minutes."]}}